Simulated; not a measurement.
{"formula": "La12Rh6Sn", "space_group": "Im-3", "property": "optical response and colour of a metal", "method": {"name": "r²SCAN", "program": "dft", "known_error": "In our tests on 21 metals, its reflectance near 633 nm missed the measured one by 4 percentage points in the median, but by 19 to 28 in copper, TiN and AuAl₂, and in an earlier test by 38 in VN."}, "notes": ["The spectrum is that of independent particles, without local fields or spin–orbit coupling. The free electrons' damping isn't calculated, but taken as 0.1 eV. The transitions between bands are smeared by 0.1 eV, and their lifetimes, which would smooth peaks and dips, are left out.", "A reflectance is a flat surface's at normal incidence, and the colour is that of its mirror reflection in daylight. They and ε are means over polarisations. The film is free-standing and has that mean ε, and the sunlight is AM1.5G. The sphere is far smaller than the wavelength, and a value for a range is a mean over photon energy.", "r²SCAN misplaces the f levels of La, so the transitions from or to them are unreliable.", "The lowest plasmon is taken as the first energy at which ε₁ rises through zero with an ε₂ under 2, or under 5 if that zero is sharp. The strongest peak of energy loss can lie far higher. Over 8 eV ε₁ often grazes zero, so the plasmon can be many eV wide, and another zero could have counted. Its energy hasn't been tested against measurement."], "structure": {"cell": {"a": 10.372}, "sites": [["La", "24g", 0, 0.1828, 0.3111], ["Rh", "12e", 0.1394, 0, 0.5], ["Sn", "2a", 0, 0, 0]], "relaxed_in": "r²SCAN", "starting_structure": "a calculated one from the Alexandria database"}, "values": {"unscreened_plasma_energy_of_free_electrons_eV": 2.08, "lowest_plasmon_eV": 10.77, "interband_onset_eV": null, "reflectance_percent": {"450 nm": 50, "550 nm": 50, "633 nm": 55, "650 nm": 56}, "permittivity_at_633_nm": {"ε1": -2.9, "ε2": 17}, "interband_ε2": {"0.5 eV": 58, "0.75 eV": 43, "1 eV": 43, "1.25 eV": 39, "1.5 eV": 28, "2 eV": 17, "3 eV": 13, "5 eV": 7.4}, "plasmonic_quality_−ε1/ε2_at_633_nm": 0.17, "colour_CIELAB": {"L*": 77, "a*": 3, "b*": 2, "C*": 3}, "sunlight_absorbed_by_an_opaque_piece_percent": 42, "daylight_through_a_10_nm_film_percent": 28, "absorption_of_a_small_sphere_in_water_um2_per_um3": {"400 to 700 nm": 17, "700 to 1350 nm": 4.6}, "mean_interband_ε2_from_800_to_2500_nm": 41}, "ground_state": {"method": "r²SCAN", "program": "dft", "energy_above_hull_meV_per_atom": 23, "magnetic_order": "none"}, "notes_on_the_results": {"notes": ["The mean ε₁ first rises through zero at 0.42 eV, but with an ε₂ of 65 that is too damped to count as a plasmon. The lowest zero that is sharp, or has little loss, is the plasmon at 10.77 eV.", "The mean ε₂ of the transitions between bands is already over 1 at 0.3 eV, the lowest energy that is looked at, so no onset is given. A clear window, in which it stays under 1 just above the plasmon, is looked for only where the plasmon lies under 5 eV.", "The absorption of a small sphere of it in water has no strong, clear peak between 0.5 and 5 eV, but rises to 72 μm² per μm³ by 5 eV. The sphere's plasmon needs ε₁ near −3.5 and a small ε₂."]}, "run_times": {"this_property": ["r²SCAN single point with independent-particle optics (19 atoms, 5×5×5 k-mesh, 450 bands, k·p interpolation between the k-points): 4.6 min on 4 vCPUs (Intel Xeon)."]}}